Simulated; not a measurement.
{"formula": "AgHg2AlTe4", "space_group": "I-42m", "property": "point defect", "of": {"defect": "Ni on Al's site"}, "method": {"name": "HSE06 supercell at one k-point, with the atoms held where r²SCAN+rVV10 left them after a search in PBEsol, and corrected for its size", "program": "VASP 6.6.1, with our DFT code for the band gap and the permittivities, and pydefect 0.10.1 for the correction", "known_error": "Twelve levels of V to Ni in five semiconductors, none an oxide or halide, lay 0.2 eV too near the valence band on average and up to 0.75."}, "notes": ["Charges from +3 to −3 were calculated, in a supercell of 48 atoms whose images lie 11.9 Å apart. There, at one mean-value k-point, away from Γ, VASP relaxed 33 defect structures with PBEsol, and then, with r²SCAN+rVV10, the best at each charge that the defect held. A relaxation stops, often at its first step in the second functional, once it is predicted to gain under 4 meV more in the first or 8 meV in the second, and that gain is counted. One that runs out of steps may have up to 50 meV left. The size correction (after Kumagai and Oba) uses a static permittivity of 14.5 to 18.3 by axis.", "Where Ni has a partly filled d or f shell, its levels are less sure, since its structures and spins come from semilocal functionals, and a hybrid too can misplace such a shell.", "Only the nearest neighbours are listed, so longer bonds may be left out.", "The remaining notes are on the crystal's structure and ground state.", "The ground state's two gaps alone don't show whether spin–orbit coupling has inverted the bands.", "r²SCAN+rVV10 puts Cu's and Ag's filled d levels too high, so such a compound's gap is typically 0.6 to 1.1 eV too narrow, and can close.", "With spin–orbit coupling a gap in r²SCAN+rVV10 is usually too narrow, unless the bands are inverted, so it needn't be nearer the real one than the gap without."], "values": {"host_band_gap_eV": 0.97, "stable_charges": [0, -1], "transition_levels": [{"charges": "0/-1", "above_valence_band_eV": 0.15, "below_conduction_band_eV": 0.82}]}, "structure": {"cell": {"a": 6.433, "c": 12.531}, "sites": [["Ag", "2a", 0, 0, 0], ["Hg", "4d", 0, 0.5, 0.25], ["Al", "2b", 0, 0, 0.5], ["Te", "8i", 0.2401, 0.2401, 0.3834]], "relaxed_in": "r²SCAN+rVV10", "starting_structure": "a calculated one from the Alexandria database"}, "ground_state": {"method": "r²SCAN+rVV10", "program": "our DFT code", "energy_above_hull_meV_per_atom": 2, "magnetic_order": "none"}, "notes_on_the_results": {"notes": ["VASP then ran HSE06 on five of the defect's structures and on the perfect cell, with the atoms held. Those are the states that were stable in r²SCAN or might become so, with any other spin that lay lowest in PBEsol but that neither of the two could hold, and the hybrid hasn't tested any other charge. The valence-band top is the perfect cell's highest level, moved by r²SCAN's step from its k-point to the true top, and the gap of 1.0 eV is HSE06's by our DFT code. These values leave out spin–orbit coupling, which narrows the ground state's gap by 0.21 eV.", "As the Fermi level rises through the gap, the defect's charge goes from 0 to −1. (0/−1) lies 0.15 eV above the valence-band top and 0.82 eV below the conduction-band bottom. No positive state was found to be stable in the gap (though the crossing (+2/0) lies only 0.12 eV inside the valence band).", "Counting from the valence-band top, the study from r²SCAN+rVV10's energies, in the same gap, has (+1/0) at 0.11 eV; (0/−1) at 0.44 eV.", "At a charge of −1, with two unpaired electrons and 79% of the atoms' spin on one Ni, it has 4 Te at 2.51 Å, where Al had 4 Te at 2.63 Å. At a charge of 0, with three unpaired electrons and 56% of the atoms' spin on one Ni, it has 4 Te at 2.51 Å, where Al had 4 Te at 2.63 Å."]}, "run_times": {"this_property": ["Our DFT code, r²SCAN single point, 2 runs (8 atoms): 5 s (32 k-points) and 15 s (147 k-points) on 4 vCPUs (AMD EPYC).", "Our DFT code, r²SCAN single point with band energies, 3 runs (8 atoms): from 11 s (75 k-points, bands at 4 k-points) to 24 s (5×5×5 k-mesh, bands at 61 k-points) on 4 vCPUs (AMD EPYC), summing to 50 s.", "Our DFT code, HSE06 single point with band energies (8 atoms, 75 k-points, bands at 2 k-points): 68 s on 16 vCPUs (AMD EPYC).", "Our DFT code, HSE06 single point (8 atoms, 75 k-points): 53 s on 16 vCPUs (AMD EPYC).", "Our DFT code, r²SCAN DFPT Γ-point phonons, permittivity and Born charges with their ground state (8 atoms, 147 k-points, further k-points of its own for the field's response): 84 s on 16 vCPUs (AMD EPYC).", "pydefect, finite-size charge corrections, 40 runs: 2 to 3 s each on 4 vCPUs (AMD EPYC), summing to 94 s.", "Its runs, timed or not, include those on the perfect crystal, and the semilocal search for the defect's structures."]}}